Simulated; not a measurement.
{"formula": "Ca2Au3Al4Ge", "space_group": "P-4m2", "property": "relaxed structure and formation energy", "method": {"name": "r²SCAN", "program": "our DFT code", "known_error": "On alloys and other crystals with few anions or none in our tests, it missed measured formation enthalpies by 0.05 eV per atom and volumes by 1.5% on average. Its competing phases and elements may have used any of our builds. Put on one zero, their energies agreed within 0.13 meV per atom in nine of ten, but about one magnetic run in fifty ended in another state."}, "notes": ["A learned potential took the relaxation's first steps, and DFT finished it. No distortion of lower symmetry was looked for, except any that an order of spins or orbitals brings, so the crystal may be unstable against one.", "The values with spin–orbit coupling rest on a further run, with no atom moved. All the others leave it out. In our tests on six compounds, our DFT code and VASP differed by 0.01 eV per atom on average in the coupling's effect on the formation energy.", "The hull is built from a list of measured and predicted phases of these elements, in the same method. Most of those were relaxed by a learned potential and then loosely by DFT, which in a few left the potential's cell as it was.", "In our tests the cohesive energies of 22 transition metals missed by 0.4 eV per atom on average, and a compound carries its elements' errors in proportion.", "The states at the Fermi level are averaged over about 0.1 eV.", "A label such as Au1 counts that element's sites, in the structure's order.", "The formation energy is relative to fcc Ca, fcc Au, fcc Al and diamond Ge.", "Our list of phases has no other structure of this formula, so none was compared."], "structure": {"cell": {"a": 4.344, "c": 10.648}, "sites": [["Ca", "2g", 0, 0.5, 0.2489], ["Au", "1a", 0, 0, 0], ["Au", "2g", 0, 0.5, 0.6317], ["Al", "1c", 0.5, 0.5, 0.5], ["Al", "1d", 0, 0, 0.5], ["Al", "2g", 0, 0.5, 0.8649], ["Ge", "1b", 0.5, 0.5, 0]], "relaxed_in": "r²SCAN", "before_relaxation": {"source": "a calculated one from the Alexandria database", "space_group": "P-4m2", "cell": {"a": 4.318, "c": 11.007}, "sites": [["Ca", "2g", 0, 0.5, 0.2484], ["Au", "1a", 0, 0, 0], ["Au", "2g", 0, 0.5, 0.6344], ["Al", "1c", 0.5, 0.5, 0.5], ["Al", "1d", 0, 0, 0.5], ["Al", "2g", 0, 0.5, 0.8631], ["Ge", "1b", 0.5, 0.5, 0]]}}, "values": {"formation_energy_eV_per_atom": -0.614, "energy_above_hull_meV_per_atom": 41, "cohesive_energy_eV_per_atom": 3.88, "band_gap_eV": 0.0, "states_at_fermi_level_per_eV_per_atom": 0.41, "unenhanced_sommerfeld_coefficient_mJ_per_K2_per_mol_of_atoms": 0.98, "density_g_per_cm3": 7.04, "volume_Å3_per_atom": 20.1, "magnetic_order": "none", "formation_energy_with_spin_orbit_eV_per_atom": -0.639, "band_gap_with_spin_orbit_eV": 0.0, "states_at_fermi_level_with_spin_orbit_per_eV_per_atom": 0.42, "dimensions_of_bonding": 3, "is_polar": false, "nearest_neighbours_Å": {"Au–Al": 2.48, "Al–Ge": 2.61, "Ca–Al": 3.3}, "neighbours": {"Ca": "8 Al (4 at 3.30 and 4 at 3.45 Å), 6 Au (4 at 3.32 and 2 at 3.43 Å) and 2 Ge at 3.43 Å", "Au1": "4 Al at 2.61 Å, 4 Ge at 3.07 Å and 4 Ca at 3.43 Å [distorted cuboctahedron]", "Au2": "5 Al (1 at 2.48 and 4 at 2.59 Å) and 4 Ca at 3.32 Å", "Al1 and Al2": "4 Au at 2.59 Å, 4 Al at 3.07 Å and 4 Ca at 3.45 Å [distorted cuboctahedron]", "Al3": "3 Au (1 at 2.48 and 2 at 2.61 Å), 2 Ge at 2.61 Å and 4 Ca at 3.30 Å", "Ge": "4 Al at 2.61 Å, 4 Au at 3.07 Å and 4 Ca at 3.43 Å [distorted cuboctahedron]"}, "lowest_mixture_of_other_formulas": [{"formula": "Ca4Au9Al13", "space_group": "P-6m2", "share_of_atoms": 0.688, "formation_energy_eV_per_atom": -0.639, "structure_is_by_analogy": true}, {"formula": "CaAuGe", "space_group": "Pnma", "share_of_atoms": 0.159, "formation_energy_eV_per_atom": -0.788, "structure_is_from": "the Materials Project"}, {"formula": "Ca3AuAl3Ge2", "space_group": "P-62m", "share_of_atoms": 0.079, "formation_energy_eV_per_atom": -0.685, "structure_is_from": "OQMD"}, {"formula": "CaAl2Ge2", "space_group": "P-3m1", "share_of_atoms": 0.073, "formation_energy_eV_per_atom": -0.481, "structure_is_from": "the Materials Project"}], "energy_above_that_mixture_meV_per_atom": 41}, "notes_on_the_results": {"notes": ["No lower state came from starting with parallel spins."]}, "run_times": {"relaxation_and_ground_state": ["The learned potential PET-MAD, first guess at the structure, which DFT may not use (10 atoms): 9 s on 4 vCPUs (Intel Xeon).", "Our DFT code, r²SCAN single point, 5 runs (10 atoms): from 11 s (192 k-points, light settings) to 23 s (432 k-points) on 4 vCPUs (AMD EPYC), summing to 94 s.", "Our DFT code, r²SCAN relaxation, 2 runs (10 atoms): 12 s (196 k-points, 6 steps) and 14 s (432 k-points, 5 steps) on 16 vCPUs (AMD EPYC).", "Our DFT code, r²SCAN single point with band energies (10 atoms, 256 k-points, bands at 121 k-points): 16 s on 16 vCPUs (AMD EPYC).", "Our DFT code, r²SCAN single point with density of states (10 atoms, 147 k-points, 1,176-point k-mesh for the density of states): 10 s on 16 vCPUs (AMD EPYC).", "Our DFT code, r²SCAN+SOC single point with density of states (10 atoms, 147 k-points, 1,176-point k-mesh for the density of states): 39 s on 16 vCPUs (AMD EPYC).", "Together these used 31 vCPU-minutes."]}}